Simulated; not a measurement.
{"formula": "Rb3Au3As2", "space_group": "R-3m", "property": "Mössbauer parameters", "of": {"nucleus": "197Au"}, "method": {"name": "r²SCAN+rVV10", "program": "dft", "known_error": "Those of linear gold(I) were 11 to 38% too small, and those of square-planar gold(III) up to 1.9 mm/s off, most of all where the measured one is near zero."}, "notes": ["Spin–orbit coupling is left out, which can move the gradients at and beside Au. In our tests it moved some heavy elements' by next to nothing, and Bi's in Bi₂Se₃ by over half.", "The line was fitted to shifts from −1.47 to +2.45 mm/s, so one outside that range may be further off.", "The remaining notes are on the crystal's structure and ground state.", "The gap in r²SCAN+rVV10 is typically 20 to 30% too narrow, by our tests.", "With spin–orbit coupling a gap in r²SCAN+rVV10 is usually too narrow, so it needn't be nearer the real one than the gap without."], "values": {"sites": {"Au": {"isomer_shift_mm_per_s": null, "quadrupole_splitting_mm_per_s": -5.1, "Vzz_1e21_V_per_m2": -47.9, "asymmetry": 0.15, "Vzz_axis": "towards a neighbouring As"}}}, "structure": {"cell": {"a": 6.266, "c": 20.596}, "sites": [["Rb", "3a", 0, 0, 0], ["Rb", "6c", 0, 0, 0.4149], ["Au", "9d", 0.5, 0, 0.5], ["As", "6c", 0, 0, 0.2506]], "relaxed_in": "r²SCAN+rVV10", "starting_structure": "a calculated one, made by putting other elements into a structure from the Materials Project or the Crystallography Open Database and relaxing it with the learned potential PET-OMat"}, "ground_state": {"method": "r²SCAN+rVV10", "program": "dft", "energy_above_hull_meV_per_atom": 0, "magnetic_order": "none"}, "notes_on_the_results": {"notes": ["The parameters are for atoms at rest. Velocities are for the γ ray of 77.3 keV. The splitting has the sign of eQVzz, for the ground level's tabulated quadrupole moment Q of +547 mb (Stone, IAEA, INDC(NDS)-0833, 2021).", "At Au the isomer shift comes out as +3.06 mm/s.", "By Löwdin's projections in the DFT code, Au's d orbitals hold 9.75 electrons, and dxy + dx²−y² − (dxz + dyz)/2 − dz² is +0.17, with z along the axis of Vzz. These counts move charge from anions to cations, so they compare only between sites with like neighbours, and to about 0.03 electron. A positive imbalance makes Vzz more positive, but uneven p orbitals, which aren't counted, often outweigh it.", "The isomer shift is against a source in Pt, from the density at the nucleus by a straight line that is fitted to the measured shifts of 12 sites. It misses those by nearly a fifth of their range, so the shift isn't given as a value."]}, "run_times": {"this_property": ["r²SCAN+rVV10 single point with electric field gradients (8 atoms, 196 k-points): 42 s on 4 vCPUs (Intel Xeon).", "r²SCAN+rVV10 single point (8 atoms, 196 k-points): 44 s on 4 vCPUs (Intel Xeon).", "Together these used 5.7 vCPU-minutes."]}}